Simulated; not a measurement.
{"formula": "Mg3MnO4", "space_group": "Pm-3m", "property": "Bader charges", "method": {"name": "r²SCAN+U (U = 1.7 eV on Mn), with Bader's analysis of the density", "program": "our DFT code", "known_error": "In our tests on over 100 crystals, our DFT code's and VASP's mean charges of an element differed by 0.01 e in the median, and by about 0.3 e at most, in perchlorates, where our DFT code's match a calculation with all the electrons."}, "notes": ["Sites are numbered by element in the order of the structure's list, and are given only where an element's atoms differ by 0.05 e or more.", "A Bader charge is not an oxidation state: in a salt it's usually smaller, and in an alloy it also counts how the atoms share the space.", "Our own script averages the atoms' charges, and gives any maximum of the density on a bond between two like atoms of a non-metal or metalloid to those atoms.", "The remaining notes are on the crystal's structure and ground state.", "In our tests on oxides of divalent Mn or Ni, the gap in r²SCAN with a U was mostly too narrow, by up to 1.8 eV.", "r²SCAN+U can choose the wrong magnetic order, or give one to a crystal that really has none."], "values": {"mean_charges_e": {"Mg": 1.75, "Mn": 1.46, "O": -1.68}, "charges_of_unlike_sites_e": {"O1": -1.74, "O2": -1.65}, "mean_basin_volumes_Å3": {"Mg": 4.6, "Mn": 8.9, "O": 14.0}}, "structure": {"cell": {"a": 4.285}, "sites": [["Mg", "3c", 0, 0.5, 0.5], ["Mn", "1a", 0, 0, 0], ["O", "1b", 0.5, 0.5, 0.5], ["O", "3d", 0.5, 0, 0]], "relaxed_in": "r²SCAN+U (U = 1.7 eV on Mn)", "starting_structure": "a calculated one from the Materials Project"}, "ground_state": {"method": "r²SCAN+U", "program": "our DFT code", "energy_above_hull_meV_per_atom": 31, "magnetic_order": "antiferromagnetic"}, "notes_on_the_results": {"notes": ["The remaining notes are on the crystal's structure and ground state.", "Another structure of this formula, one from the Materials Project in space group I4/mmm, lies 7 meV per atom below the crystal."]}, "run_times": {"this_property": ["Our DFT code, r²SCAN+U single point with Bader charges (16 atoms, 6×6×6 k-mesh, spin-polarised): 10 s on 4 vCPUs (AMD EPYC)."]}}